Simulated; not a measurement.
{"series": "Core levels after adsorption of compounds of Hf on bare C54-TiSi₂(001)", "what_changes": "the ligands", "about": "These values are gathered from the members' own records, and the series may have further members that aren't given here. A pair of members is compared in the methods that have both. The methods disagree on it if two put it in opposite orders, each by more than any stated margin, and it's otherwise too close to tell if one is within that margin. Signs are counted likewise. A percentage is null where the mean size is within the margin. Agreement between methods doesn't show that they're right.", "quantities": [{"quantity": "Hf 4f7/2 binding energy from the Fermi level, in eV", "methods_and_checks": ["Plane-wave PAW DFT in VASP 6.6.1, as the difference of total energies with and without a core hole, corrected on a surface for the hole's periodic images. Each functional takes the same structure, which r²SCAN+rVV10 in our DFT code relaxed, mostly from a learned potential's proposal. Each element's binding energies are tied to one measured line, so the functionals' agreement on their size shows little, and it's their changes between members that test them. The runs have a frozen core, and on our test molecules r²SCAN's 2p shifts of Al, Si, P and S were on average 6 to 7% larger than all-electron PySCF's, by up to 0.6 eV, and some metals' were off by as large a share or more. A small shift whose initial- and final-state parts nearly cancel can be off by a larger one. A member with unlike atoms of an element gives the sort that its note names. Unless the quantity names an element, that atom can be of another element from one member to the next, as the one that binds comes first. Outside metals each face has its own zero, its vacuum level, so a change of binding energy between faces includes that of their potentials, and spectra wouldn't show it as it stands. Members can differ in their site and coverage, and their own records have the known errors."], "members": [{"member": "HfCl4", "note": "4f7/2 of Hf in HfCl4, bonded to 4 Cl, and to 2 Si and 2 Ti of the surface; its own record has a doubt; its sort is unchecked against measurements", "r²SCAN": 15.24, "RPBE": 15.17, "PBEsol": 15.1}, {"member": "HfI4", "note": "4f7/2 of Hf in HfI4, bonded to 4 I, and to 2 Si and 2 Ti of the surface; its sort is unchecked against measurements", "r²SCAN": 15.15, "RPBE": 15.07, "PBEsol": 15.03}, {"member": "Hf(NMe2)4", "note": "4f7/2 of Hf in Hf(NMe2)4, bonded to 4 N, and to 2 Si of the surface; its sort is unchecked against measurements", "r²SCAN": 15.44, "RPBE": 15.3, "PBEsol": 15.18}, {"member": "HfCp(NMe2)3", "note": "4f7/2 of Hf in HfCp(NMe2)3, bonded to H, 3 N and C, and to 2 Si of the surface; its own record has a doubt; its sort is unchecked against measurements", "r²SCAN": 15.27, "RPBE": 15.17, "PBEsol": 15.05}, {"member": "Hf(NEtMe)4", "note": "4f7/2 of Hf in Hf(NEtMe)4, bonded to 4 N, and to 2 Si of the surface; its sort is unchecked against measurements", "r²SCAN": 15.3, "RPBE": 15.17, "PBEsol": 15.05}], "agreement": {"margin": 0.1, "all methods": {"on_each_member's_sign": {"agree": 5, "disagree": 0}, "on_each_pair's_order": {"agree": 3, "disagree": 0, "too_close_to_tell": 7}}, "RPBE against r²SCAN": {"on_each_member's_sign": {"agree": 5, "disagree": 0}, "on_each_pair's_order": {"agree": 4, "disagree": 0, "too_close_to_tell": 6}, "mean_difference": -0.104, "mean_absolute_difference_as_percent_of_the_mean_size": 0.7, "mean_absolute_difference_in_changes_between_members_as_percent_of_their_mean_size": 29.7}, "PBEsol against r²SCAN": {"on_each_member's_sign": {"agree": 5, "disagree": 0}, "on_each_pair's_order": {"agree": 3, "disagree": 0, "too_close_to_tell": 7}, "mean_difference": -0.198, "mean_absolute_difference_as_percent_of_the_mean_size": 1.3, "mean_absolute_difference_in_changes_between_members_as_percent_of_their_mean_size": 60.9}}}, {"quantity": "shift of the named atom's line from the free molecule's, in eV", "methods_and_checks": ["Plane-wave PAW DFT in VASP 6.6.1, as the difference of total energies with and without a core hole, corrected on a surface for the hole's periodic images. Each functional takes the same structure, which r²SCAN+rVV10 in our DFT code relaxed, mostly from a learned potential's proposal. Each element's binding energies are tied to one measured line, so the functionals' agreement on their size shows little, and it's their changes between members that test them. The runs have a frozen core, and on our test molecules r²SCAN's 2p shifts of Al, Si, P and S were on average 6 to 7% larger than all-electron PySCF's, by up to 0.6 eV, and some metals' were off by as large a share or more. A small shift whose initial- and final-state parts nearly cancel can be off by a larger one. A member with unlike atoms of an element gives the sort that its note names. Unless the quantity names an element, that atom can be of another element from one member to the next, as the one that binds comes first. Outside metals each face has its own zero, its vacuum level, so a change of binding energy between faces includes that of their potentials, and spectra wouldn't show it as it stands. Members can differ in their site and coverage, and their own records have the known errors."], "members": [{"member": "HfCl4", "note": "4f7/2 of Hf in HfCl4, bonded to 4 Cl, and to 2 Si and 2 Ti of the surface; counted from free HfCl4's Hf bonded to 4 Cl; its own record has a doubt; its sort is unchecked against measurements", "r²SCAN": -5.27, "RPBE": -5.09, "PBEsol": -4.94}, {"member": "HfI4", "note": "4f7/2 of Hf in HfI4, bonded to 4 I, and to 2 Si and 2 Ti of the surface; counted from free HfI4's Hf bonded to 4 I; its sort is unchecked against measurements", "r²SCAN": -4.38, "RPBE": -4.19, "PBEsol": -4.08}, {"member": "Hf(NMe2)4", "note": "4f7/2 of Hf in Hf(NMe2)4, bonded to 4 N, and to 2 Si of the surface; counted from free Hf(NMe2)4's Hf bonded to 4 N; its sort is unchecked against measurements", "r²SCAN": -0.99, "RPBE": -1.05, "PBEsol": -0.89}, {"member": "HfCp(NMe2)3", "note": "4f7/2 of Hf in HfCp(NMe2)3, bonded to H, 3 N and C, and to 2 Si of the surface; counted from free HfCp(NMe2)3's Hf bonded to 3 N and 5 C; its own record has a doubt; its sort is unchecked against measurements", "r²SCAN": -1.42, "RPBE": -1.4, "PBEsol": -1.27}, {"member": "Hf(NEtMe)4", "note": "4f7/2 of Hf in Hf(NEtMe)4, bonded to 4 N, and to 2 Si of the surface; counted from free Hf(NEtMe)4's Hf bonded to 4 N; its sort is unchecked against measurements", "r²SCAN": -1.07, "RPBE": -1.11, "PBEsol": -0.97}], "agreement": {"margin": 0.1, "all methods": {"on_each_member's_sign": {"agree": 5, "disagree": 0}, "on_each_pair's_order": {"agree": 9, "disagree": 0, "too_close_to_tell": 1}}, "RPBE against r²SCAN": {"on_each_member's_sign": {"agree": 5, "disagree": 0}, "on_each_pair's_order": {"agree": 9, "disagree": 0, "too_close_to_tell": 1}, "mean_difference": 0.058, "mean_absolute_difference_as_percent_of_the_mean_size": 3.7, "mean_absolute_difference_in_changes_between_members_as_percent_of_their_mean_size": 6.1}, "PBEsol against r²SCAN": {"on_each_member's_sign": {"agree": 5, "disagree": 0}, "on_each_pair's_order": {"agree": 9, "disagree": 0, "too_close_to_tell": 1}, "mean_difference": 0.196, "mean_absolute_difference_as_percent_of_the_mean_size": 7.5, "mean_absolute_difference_in_changes_between_members_as_percent_of_their_mean_size": 5.6}}}, {"quantity": "shift from the substrate's own line, of a surface atom that the species has changed, in eV", "methods_and_checks": ["Plane-wave PAW DFT in VASP 6.6.1, as the difference of total energies with and without a core hole, corrected on a surface for the hole's periodic images. Each functional takes the same structure, which r²SCAN+rVV10 in our DFT code relaxed, mostly from a learned potential's proposal. Each element's binding energies are tied to one measured line, so the functionals' agreement on their size shows little, and it's their changes between members that test them. The runs have a frozen core, and on our test molecules r²SCAN's 2p shifts of Al, Si, P and S were on average 6 to 7% larger than all-electron PySCF's, by up to 0.6 eV, and some metals' were off by as large a share or more. A small shift whose initial- and final-state parts nearly cancel can be off by a larger one. A member with unlike atoms of an element gives the sort that its note names. Unless the quantity names an element, that atom can be of another element from one member to the next, as the one that binds comes first. Outside metals each face has its own zero, its vacuum level, so a change of binding energy between faces includes that of their potentials, and spectra wouldn't show it as it stands. Members can differ in their site and coverage, and their own records have the known errors."], "members": [{"member": "HfCl4", "note": "2p3/2 of surface Ti bonded to 8 Si, and to Cl and Hf of the species; its own record has a doubt; its sort is unchecked against measurements", "r²SCAN": 0.6, "RPBE": 0.55, "PBEsol": 0.56}, {"member": "HfI4", "note": "2p3/2 of surface Ti bonded to 8 Si, and to I and Hf of the species; its sort is unchecked against measurements", "r²SCAN": 0.55, "RPBE": 0.5, "PBEsol": 0.5}, {"member": "Hf(NMe2)4", "note": "2p3/2 of surface Ti bonded to 8 Si, and to N of the species; its sort is unchecked against measurements", "r²SCAN": 0.85, "RPBE": 0.77, "PBEsol": 0.77}, {"member": "HfCp(NMe2)3", "note": "2p3/2 of surface Ti bonded to 8 Si, and to N of the species; its own record has a doubt; its sort is unchecked against measurements", "r²SCAN": 0.75, "RPBE": 0.68, "PBEsol": 0.68}, {"member": "Hf(NEtMe)4", "note": "2p3/2 of surface Ti bonded to 7 Si, and to N of the species; its sort is unchecked against measurements", "r²SCAN": 0.72, "RPBE": 0.66, "PBEsol": 0.66}], "agreement": {"margin": 0.1, "all methods": {"on_each_member's_sign": {"agree": 5, "disagree": 0}, "on_each_pair's_order": {"agree": 6, "disagree": 0, "too_close_to_tell": 4}}, "RPBE against r²SCAN": {"on_each_member's_sign": {"agree": 5, "disagree": 0}, "on_each_pair's_order": {"agree": 7, "disagree": 0, "too_close_to_tell": 3}, "mean_difference": -0.062, "mean_absolute_difference_as_percent_of_the_mean_size": 8.9, "mean_absolute_difference_in_changes_between_members_as_percent_of_their_mean_size": 10.7}, "PBEsol against r²SCAN": {"on_each_member's_sign": {"agree": 5, "disagree": 0}, "on_each_pair's_order": {"agree": 6, "disagree": 0, "too_close_to_tell": 4}, "mean_difference": -0.06, "mean_absolute_difference_as_percent_of_the_mean_size": 8.6, "mean_absolute_difference_in_changes_between_members_as_percent_of_their_mean_size": 13.3}}}, {"quantity": "N 1s binding energy from the Fermi level, in eV", "methods_and_checks": ["Plane-wave PAW DFT in VASP 6.6.1, as the difference of total energies with and without a core hole, corrected on a surface for the hole's periodic images. Each functional takes the same structure, which r²SCAN+rVV10 in our DFT code relaxed, mostly from a learned potential's proposal. Each element's binding energies are tied to one measured line, so the functionals' agreement on their size shows little, and it's their changes between members that test them. The runs have a frozen core, and on our test molecules r²SCAN's 2p shifts of Al, Si, P and S were on average 6 to 7% larger than all-electron PySCF's, by up to 0.6 eV, and some metals' were off by as large a share or more. A small shift whose initial- and final-state parts nearly cancel can be off by a larger one. A member with unlike atoms of an element gives the sort that its note names. Unless the quantity names an element, that atom can be of another element from one member to the next, as the one that binds comes first. Outside metals each face has its own zero, its vacuum level, so a change of binding energy between faces includes that of their potentials, and spectra wouldn't show it as it stands. Members can differ in their site and coverage, and their own records have the known errors."], "members": [{"member": "Hf(NMe2)4", "note": "1s of N in Hf(NMe2)4, bonded to 2 C and Hf, and to Ti of the surface; its sort is unchecked against measurements", "r²SCAN": 398.34, "RPBE": 398.31, "PBEsol": 398.47}, {"member": "HfCp(NMe2)3", "note": "1s of N in HfCp(NMe2)3, bonded to 2 C and Hf, and to Ti of the surface; its own record has a doubt; its sort is unchecked against measurements", "r²SCAN": 398.58, "RPBE": 398.57, "PBEsol": 398.71}, {"member": "Hf(NEtMe)4", "note": "1s of N in Hf(NEtMe)4, bonded to 2 C and Hf, and to Ti of the surface; its sort is unchecked against measurements", "r²SCAN": 398.02, "RPBE": 398.02, "PBEsol": 398.18}], "agreement": {"margin": 0.1, "all methods": {"on_each_member's_sign": {"agree": 3, "disagree": 0}, "on_each_pair's_order": {"agree": 3, "disagree": 0}}, "RPBE against r²SCAN": {"on_each_member's_sign": {"agree": 3, "disagree": 0}, "on_each_pair's_order": {"agree": 3, "disagree": 0}, "mean_difference": -0.0133, "mean_absolute_difference_as_percent_of_the_mean_size": 0.0, "mean_absolute_difference_in_changes_between_members_as_percent_of_their_mean_size": 5.4}, "PBEsol against r²SCAN": {"on_each_member's_sign": {"agree": 3, "disagree": 0}, "on_each_pair's_order": {"agree": 3, "disagree": 0}, "mean_difference": 0.14, "mean_absolute_difference_as_percent_of_the_mean_size": 0.0, "mean_absolute_difference_in_changes_between_members_as_percent_of_their_mean_size": 5.4}}}, {"quantity": "C 1s binding energy from the Fermi level, in eV", "methods_and_checks": ["Plane-wave PAW DFT in VASP 6.6.1, as the difference of total energies with and without a core hole, corrected on a surface for the hole's periodic images. Each functional takes the same structure, which r²SCAN+rVV10 in our DFT code relaxed, mostly from a learned potential's proposal. Each element's binding energies are tied to one measured line, so the functionals' agreement on their size shows little, and it's their changes between members that test them. The runs have a frozen core, and on our test molecules r²SCAN's 2p shifts of Al, Si, P and S were on average 6 to 7% larger than all-electron PySCF's, by up to 0.6 eV, and some metals' were off by as large a share or more. A small shift whose initial- and final-state parts nearly cancel can be off by a larger one. A member with unlike atoms of an element gives the sort that its note names. Unless the quantity names an element, that atom can be of another element from one member to the next, as the one that binds comes first. Outside metals each face has its own zero, its vacuum level, so a change of binding energy between faces includes that of their potentials, and spectra wouldn't show it as it stands. Members can differ in their site and coverage, and their own records have the known errors."], "members": [{"member": "Hf(NMe2)4", "note": "1s of C in Hf(NMe2)4, bonded to 3 H and N; its sort is unchecked against measurements", "r²SCAN": 285.58, "RPBE": 285.52, "PBEsol": 285.49}, {"member": "HfCp(NMe2)3", "note": "1s of C in HfCp(NMe2)3, bonded to H, 2 C and Hf, and to Ti of the surface; its own record has a doubt; its sort is unchecked against measurements", "r²SCAN": 284.33, "RPBE": 284.33, "PBEsol": 284.49}, {"member": "Hf(NEtMe)4", "note": "1s of C in Hf(NEtMe)4, bonded to 3 H and C, and to Ti of the surface; its sort is unchecked against measurements", "r²SCAN": 285.15, "RPBE": 285.12, "PBEsol": 285.11}], "agreement": {"margin": 0.1, "all methods": {"on_each_member's_sign": {"agree": 3, "disagree": 0}, "on_each_pair's_order": {"agree": 3, "disagree": 0}}, "RPBE against r²SCAN": {"on_each_member's_sign": {"agree": 3, "disagree": 0}, "on_each_pair's_order": {"agree": 3, "disagree": 0}, "mean_difference": -0.03, "mean_absolute_difference_as_percent_of_the_mean_size": 0.0, "mean_absolute_difference_in_changes_between_members_as_percent_of_their_mean_size": 4.8}, "PBEsol against r²SCAN": {"on_each_member's_sign": {"agree": 3, "disagree": 0}, "on_each_pair's_order": {"agree": 3, "disagree": 0}, "mean_difference": 0.01, "mean_absolute_difference_as_percent_of_the_mean_size": 0.0, "mean_absolute_difference_in_changes_between_members_as_percent_of_their_mean_size": 20.0}}}]}